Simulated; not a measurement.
{"formula": "Ni5Pt2", "space_group": "C2/c", "property": "electric field gradients and quadrupole couplings", "method": {"name": "r²SCAN", "program": "our DFT code", "known_error": "These runs use our DFT code's usual PAW data, as the ground state did."}, "notes": ["The gradients are for atoms at rest. Vzz is the tensor's principal value of largest size. A coupling is the size of eQVzz/h, for the isotope's tabulated quadrupole moment Q (Stone, IAEA, INDC(NDS)-0833, 2021). A site's number counts its element's sites in the structure's order.", "Spin–orbit coupling is left out, which can move the gradients at and beside Pt. In our tests it moved some heavy elements' by next to nothing, and Bi's in Bi₂Se₃ by over half.", "We haven't compared a gradient at Pt with measurement, so the known error doesn't cover it.", "The gradients are those of the magnetic state, whose order, uneven filling of the orbitals or slight distortion can give a site a gradient or an asymmetry that the structure's symmetry forbids. Where it makes a site's atoms differ, the largest is given. An NQR line leaves out the hyperfine field of that order, which would split it.", "The remaining notes are on the crystal's structure and ground state.", "r²SCAN can give a metal moments that are too large, or that the real one lacks, and can choose the wrong order."], "caution": "Some of these results are doubtful; see the notes after them.", "structure": {"cell": {"a": 11.55, "b": 4.4, "c": 6.69, "beta": 92.36}, "sites": [["Ni", "4e", 0, 0.1723, 0.25], ["Ni", "8f", 0.1496, 0.169, 0.9605], ["Ni", "8f", 0.2156, 0.3291, 0.315], ["Pt", "8f", 0.0779, 0.3231, 0.6042]], "relaxed_in": "r²SCAN", "starting_structure": "a calculated one from the Alexandria database"}, "values": {"sites": {"Ni1": {"Vzz_1e21_V_per_m2": -0.41, "asymmetry": 0.43, "isotope": "61Ni", "quadrupole_coupling_size_MHz": 1.61, "highest_NQR_line_MHz": 0.829}, "Ni2": {"Vzz_1e21_V_per_m2": -0.89, "asymmetry": 0.4, "isotope": "61Ni", "quadrupole_coupling_size_MHz": 3.49, "highest_NQR_line_MHz": 1.79}, "Ni3": {"Vzz_1e21_V_per_m2": 1.17, "asymmetry": 0.34, "isotope": "61Ni", "quadrupole_coupling_size_MHz": 4.58, "highest_NQR_line_MHz": 2.34}, "Pt": {"Vzz_1e21_V_per_m2": 2.8, "asymmetry": 0.69, "Vzz_axis": "at 77° to its shortest bond (to Ni)"}}}, "ground_state": {"method": "r²SCAN", "program": "our DFT code", "energy_above_hull_meV_per_atom": 54, "magnetic_order": "ferromagnetic"}, "notes_on_the_results": {"notes": ["By Löwdin's projections in our DFT code, Pt's d orbitals hold 9.06 electrons, and dxy + dx²−y² − (dxz + dyz)/2 − dz² is −0.02, with z along the axis of Vzz. These counts move charge from anions to cations, so they compare only between sites with like neighbours, and to about 0.03 electron. A positive imbalance makes Vzz more positive, but uneven p orbitals, which aren't counted, often outweigh it.", "The gradient at Pt is what is left of large parts that cancel.", "The gradient at Ni1, Ni2 and Ni3 is less sure than the known error says. In our repeats of gradients over 0.3 × 10²¹ V/m² that passed our other checks, our DFT code's and VASP's sizes differed by over a quarter at 17 of 48 sites of Ni, against 4% of the sites of most other elements.", "At Ni1, Ni2 and Ni3, a coarser mesh of k-points may change the gradient by up to a quarter, or by 0.04 × 10²¹ V/m² where it is small.", "The remaining notes are on the crystal's structure and ground state.", "Another structure of this formula, one from Alexandria in space group C2/m, lies 37 meV per atom below the crystal."]}, "run_times": {"this_property": ["Our DFT code, r²SCAN single point with electric field gradients (14 atoms, 1,120 k-points, spin-polarised): 2.6 min on 16 vCPUs (Intel Xeon).", "Our DFT code, r²SCAN single point with electric field gradients on a coarser k-mesh as a check (14 atoms, 576 k-points, spin-polarised): 2.3 min on 16 vCPUs (Intel Xeon).", "Our DFT code, r²SCAN single point (14 atoms, 576 k-points, spin-polarised): 2.1 min on 16 vCPUs (AMD EPYC).", "Together these used 1.9 vCPU-hours."]}}